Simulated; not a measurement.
{"film": "HfSi", "face": "HfSi(210)", "precursor": "Hf(N(CH3)2)4", "co_reactants": ["SiH3N(CH3)2"], "about": "A calculated cycle of thermal atomic layer deposition (ALD), in growth on one face of the film itself, so it says nothing of nucleation on another material. Its values are calculated, and use a measurement only where they say so. The precursor and the process may never have been tried, and volatility wasn't calculated. * marks an adsorbed species, (g) a gas and (s) a solid. Formulas show which atoms are joined, and no multiple bonds.", "caveat": "In rev-vdW-DF2's tests of this slab with Cl, CO and an adatom, a finer k-mesh than the energies' moved an energy of adsorption by up to 0.004 eV (0.2%), a wider cell (where the site was the same) by 0.009 eV (0.5%), and more held layers by 0.07 eV (4.1%), where the percentages are of those energies' mean size.", "series": ["Thermal ALD on HfSi(210) with SiH3N(CH3)2, in which the metal's precursor changes", "Thermal ALD on HfSi(210) from Hf(N(CH3)2)4, in which the co-reactant changes", "Thermal ALD from Hf(N(CH3)2)4 and SiH3N(CH3)2, in which the film or its face changes"], "conditions": "Hf(N(CH3)2)4 at 10 Pa for 2 s, then SiH3N(CH3)2 at 100 Pa for 10 s, each followed by 5 s in vacuum.", "method": {"slab": "The slab was cut from the crystal at rev-vdW-DF2's lattice (a = 6.878, b = 3.778, c = 5.234 Å), and is 6.0 Å thick, with its lowest 42% of atoms held and Si outermost. In rev-vdW-DF2 it had the lowest surface energy of 39 endings of 9 low-index faces that aren't polar, each in its smallest cell, at chemical potentials midway between those of the film's equilibria with its two neighbouring solids.", "dft": "Plane-wave PAW DFT in our DFT code. Each adsorbed fragment and each step was calculated alone on a slab about 11 to 14 Å wide. Learned potentials proposed poses and paths, and rev-vdW-DF2 gave the structures and the adsorbates' harmonic vibrations. r²SCAN+rVV10, optB88-vdW and RPBE are single points on those. optB88-vdW is close kin to rev-vdW-DF2, so their agreement shows little. RPBE has no dispersion, and can leave a molecule unbound on those structures, which acts as a false barrier to its landing, so its kinetics means little for bulky precursors.", "network": "The steps were listed by rule: the loss of each ligand, the scissions of small fragments, chosen transfers of H and of ligands, and the ways to volatile products. A step outside that list may be faster. A metal complex or silane that any of our cycles doses is taken only in the pose in which it lands, even where a step makes it on the face. Some have a form that is lower by 0.2 to about 2 eV, so such a step can be far too slow. A larger ligand breaks down only by the one or two routes that a rough search with the learned potential PET-MAD found easiest, and takes H in one order. That choice matters: for one Ru precursor, adding other cycles' carbon fragments cut the growth 7 to 600 times, and the precursor's own deposition thousands of times.", "rates": "Harmonic transition-state theory, on the adsorbates' own modes less a saddle's lowest, with those under 50 cm⁻¹ raised to that, and ideal gases with their full entropy. There's no tunnelling, and equivalent paths count once. Diffusion and a molecule's landing in its adsorbed state are assumed to have no barrier. An atom joins or leaves a solid, with no barrier, as a bare adatom. On a flat face a lone one usually lies well above the solid, so the last ligand may leave more easily at a real step or island. A metal atom can also do so with one of the face's O, as at a kink, and in a further run with one halogen. Either can give etching, which may or may not be real. Where DFT's layers of a compound film's own elements, or of Al or Zn, gather into islands, atoms also pass straight between those and the solids, which can speed etching as well as growth, though a step's values are a lone adatom's. Other atoms first have to leave theirs.", "simulation": "Our own mean-field rate equations, with 15 sites a nm² and nothing fitted to measurements, ran from the clean face for up to 100 cycles. Residues can go on building up for thousands, so even a growth that isn't marked as still changing may later fall, or stop. By-products never return, one with a metal, Si or B but no C or H leaves no faster than its vapour pressure in that functional allows (where it isn't also a reactant, and the calculated solids and 100 Pa of O2 can make it up; RPBE's is often many powers of ten above the others', and can give false etching), and the face keeps its structure. In a cycle, residues stay on top and block the face, and a solid that their chemical potentials favour is only noted. The precursor was also run by itself, on the steps that all its cycles on this face share, and once more with its metal's carbides, nitrides, oxides and phosphides free to grow and one atomic layer of the film within reach. Any carbon of its own can also become graphite, with no barrier, in a third such run, and in no other. In those three its own O, and its N except on a nitride, are crowded as its other fragments are. No other solid has a surface of its own, so the model can miss the growth of an oxide that ends a real window. The cycles ended sooner only where they repeated exactly, or were very slow to integrate. Any others are marked as still changing if their deposit varied by over 5% plus 0.005 atoms a nm² in the last 30, unless they swing. A swing's mean can depend on the time steps. The metal and each calculated compound of the film's two elements can grow, with no barrier to nucleation or to mixing, though a bare metal atom reaches a compound only through its pure solid, and one atomic layer of the earlier film can react in each cycle, or in the whole of a reactant's run by itself. Many windows rest on that depth. Si or B that nothing takes up stays adsorbed, so its dose limits itself by assumption. Bare foreign adatoms that are under 1e-20 a site name no solid, unless the face also holds islands of them, or bare carbon chains.", "crowding": "A fragment's binding weakens as in DFT's layers of it, or of one with the same two or more atoms other than H, and steeply beyond the densest, which a small cell can make too sharp for a large ligand. Any other, and NH3, is raised by the layer's spreading pressure times its van der Waals footprint, and if it's volatile by at most its binding. Any attraction in DFT's layers is left out, unless single atoms gather into islands. A gas with a calculated vapour pressure counts as volatile above 1e-4 Pa, a sharp switch that can itself start or stop the growth. Only this cycle's own layers lend their curves, so another cycle on this face may crowd the same fragment differently. A molecule that may lie on top of the layer takes almost no room, so one that evaporates slowly can pile up past a layer. A metal complex's saddle is raised as its reactants are, and any other by the mean of its two sides. There are no hydrogen bonds between unlike species, so NH3 and H2O are hindered too much. In 5678 of our rev-vdW-DF2 calculations of a fragment or a saddle in a layer of another, made after this rule was chosen, the mean rise was 0.52 eV, and 0.80 eV by this rule, whose mean error was 0.50 eV (77% of the rises' mean size). 40% of those layers were of O, CO, Cl or F, and 75% on pure metals. A full layer can jam, since a step's products need their whole size in it, which can give a false lack of growth. Growth can be very sensitive to those sizes: making one residue 7% smaller cut one cycle's a hundredfold, and giving fragments that differ only in H their own sizes, in place of one, moved some onsets by over 200 K, in several functionals alike. The model also assumes that H crowds only H, that bare metal atoms crowd only each other, that a co-reactant's own O, N, halogen, Si, B, Al or Zn species crowd only each other (but for O beside a halide or oxide precursor), and that all the rest crowd each other. In DFT's layers those groups do crowd each other. The assumption stands in for a real layer's defects and for reactions on top of it, so the groups' amounts can add up to more than a real face holds. One further run has a single group. Where a layer was calculated in two cells, and its lone fragment binds more strongly in the wider one than in the narrower, that gain is left out, as is any smaller repulsion."}, "checks_against_measurements": ["This model missed our pass mark against published processes (70% of each outcome right, and temperatures within 50 K, better than guessing their median and 75% in order). So did an earlier version, whose cases guided its changes. It ran at its own doses, on flat faces, and is fitted to no case, but wasn't built blind to any. Growth counted, self-limited or not, at any temperature that the paper tried, unless one foreign solid stayed favoured. The figures are rev-vdW-DF2's. Its new cases are too few for a pass. Of 6 processes that grew the metal, it grew it in 3, but all of those are just old cases with one more dose. In 6 that grew an oxide or a nitride, it grew no metal, but nothing else either. For 7 precursors, its temperatures of decomposition were a mean 219 K from the published ones (42% of the absolute temperature; +162 K with its sign), or 120 K (23%; +40 K) if their carbon can become graphite, against 85 K for guessing their median. Many of the published ones are only upper bounds, and one is disputed. On the old cases, which are no test of the changes, it grew the metal in 19 of the 24 that did (RPBE in 4, and rev-vdW-DF2 in 2 if every adsorbate crowds every other), and wrongly in 3 of the 11 that didn't. It was off by 78 K (16%; +58 K) in 18 lowest reported temperatures of growth, against 47 K for guessing, and by 267 K (50%; +255 K) in 8 of decomposition, or 126 K (24%; +37 K) with graphite, against 86 K. Temperatures outside 50 to 650 °C count as those ends, and without graphite 9 of the 15 precursors didn't decompose below 650 °C. Most of the processes that grew the metal burn the ligands of Ru, Rh or Ir, and none confirms the model's growth from a chloride, or of a silicide or an aluminide.", "The model also missed our pass mark on published processes for Co, Cu, Ni, Pt, W and four nitrides, with no silicide or aluminide among them. They were listed beforehand, but the model was then changed after runs on closely related cycles, and a few weren't calculated. In rev-vdW-DF2 it grew the metal in 13 of 15 that did (7 if every adsorbate crowds every other, and 4 in RPBE), though two of those were only a Cu precursor's own decomposition. The count stayed at 13 until more of nitrogen's steps were added, which made it 14, but that came after these results had been seen, so the gain is no test. It grew the metal in just 2 of 12 more that had been set aside as poorer tests. It grew a conducting nitride in 2 of 10 that did, and only from 450 °C. Of 28 that gave an oxide, another nitride or nothing, it wrongly grew the conductor in 11 (4 with that crowding), and nothing in 14. With O₂ or O₃ as the only co-reactant, all 12 processes of Co, Cu, Ni and W really gave oxides, but it gave the metal in 7. It was off by a mean 122 K (23% of the absolute temperature; +89 K with its sign) in 11 lowest reported temperatures of growth, most of all on the nitrides, against 79 K for guessing their median. In 11 temperatures of decomposition, many only bounds and none on Cu or Ni, it was off by 264 K (51%; +264 K), or 135 K (26%; +84 K) with graphite, against 66 K. Those figures count as 650 °C the 2 that didn't grow below that, and the 7 that didn't decompose (1 with graphite).", "Against the tabulated enthalpies of 26 whole reactions of 12 precursors (halides, carbonyls and RuO₄), for each molecule of precursor, the mean absolute error was 1.57 eV (47% of the mean size) in rev-vdW-DF2, 1.59 (47%) in r²SCAN+rVV10, 1.94 (57%) in optB88-vdW and 1.76 (52%) in RPBE. Every one was too far uphill in every method, so the methods' spread doesn't show this error. VASP repeated three of them in all but RPBE, and was a further 0.05 to 0.36 eV uphill (2% to 13% of the error). In rev-vdW-DF2, 93 differences between them of over 0.3 eV (5.1 on average) were 15% off, and 95% had the right sign. So rev-vdW-DF2 missed our pass mark (0.5 eV and 15%). For 3 that burn two precursors' ligands, the mean absolute error was 5.53 eV (8.9% of the mean size) in rev-vdW-DF2, 4.46 (7.1%) in r²SCAN+rVV10, 5.67 (9.1%) in optB88-vdW and 4.88 (7.8%) in RPBE. So rev-vdW-DF2 missed our pass mark (the same).", "Against 15 barriers of small molecules on Ru, Rh, Ir and NiAl, derived from measurements (three are those of functionals that match molecular beams, one of them RPBE), the mean absolute error was 0.41 eV (46% of the mean size) in rev-vdW-DF2, 0.50 (55%) in r²SCAN+rVV10, 0.35 (39%) in optB88-vdW and 0.16 (18%) in RPBE. On average rev-vdW-DF2 put the 7 from the gas 0.56 eV (77%) too low, the 5 splittings on the surface 0.29 eV (31%) too low and the 3 recombinations 0.28 eV (22%) too high. In rev-vdW-DF2, 29 differences between them of over 0.2 eV (0.87 on average) were 58% off, and 86% had the right sign. So rev-vdW-DF2 missed our pass mark (0.2 eV and 25%, with differences under 50% off and 85% right in sign). RPBE met it. Trends between faces are barely tested. No measured case had a halogen, a precursor or a large ligand, or was on Mo or a silicide.", "Against 9 binding energies of H, O and small molecules on Ru, Rh and Ir, derived from measurements, the mean absolute error was 0.33 eV (29% of the mean size) in rev-vdW-DF2, 0.49 (43%) in r²SCAN+rVV10, 0.33 (29%) in optB88-vdW and 0.29 (25%) in RPBE. In rev-vdW-DF2, all of them were too strong. RPBE's error is mostly that of NH₃ and two alkanes, which it binds too weakly or not at all. In rev-vdW-DF2, 7 differences between them of over 0.2 eV (0.61 on average) were 25% off, and 100% had the right sign. So rev-vdW-DF2 missed our pass mark (0.2 eV and 25%, with differences under 50% off and 85% right in sign). Trends between faces are barely tested. No measured case had a halogen, a precursor or a large ligand, or was on Mo or a compound."], "this_network": {"fragments": 55, "steps": {"with a saddle": 87, "with no saddle on their lowest proposed path": 1, "with an estimated top": 1}, "layers": 16}, "how_steps_are_given": "Each functional's list is the reaction energy and the barrier (electronic, in eV), and log10 of the rate constant per second at 200, 300 and 400 °C. All are for the bare face, and count from reactants that lie apart, so crowding changes them. A rate is the constant times each reactant's coverage, and a landing's is for one site at its dose's pressure. The bonds and the prefactor are rev-vdW-DF2's, and the prefactor goes with the electronic barrier at 300 °C. The lists of fastest steps rank only scissions, chosen transfers and desorption, and not additions or most other reverse steps, which may be faster.", "cycle": {"simulation": "rev-vdW-DF2's at 250 °C", "outcome": "unlimited growth, off the film's composition, with solid C favoured; the precursor by itself deposits more if its residues can form HfC", "its last cycle's balance for each Hf atom, to two figures, without traces but with side reactions, which an endless supply of gas can make huge": "0.99 Hf(N(CH3)2)4(g) + 2 SiH3N(CH3)2(g) → 0.99 HfSi2(s) + 5.8 CH3NCH2(g) + 0.15 HCN(g) + 6.2 H2(g)", "route": "One closed route along that cycle's net flows, for one unit of HfSi2. Others run beside it, so its net reaction needn't be the balance.", "net": {"reaction": "Hf(N(CH3)2)4(g) + 2 SiH3N(CH3)2(g) → HfSi2(s) + 6 CH3NCH2(g) + 6 H2(g)", "electronic energy, and free energy at 200, 300 and 400 °C with each gas at 1 bar, in eV": {"rev-vdW-DF2": [7.54, 0.81, -0.36, -1.53], "r²SCAN+rVV10": [8.5, 1.76, 0.6, -0.58], "optB88-vdW": [7.96, 1.23, 0.06, -1.11], "RPBE": [6.54, -0.19, -1.36, -2.53]}, "agreement": "The functionals disagree on the sign at 300 °C, where they differ by up to 1.96 eV, or 329% of its mean size."}, "doses": [{"dose": "Hf(N(CH3)2)4", "sum": "Hf(N(CH3)2)4(g) → Hf(CH3NCH2)(N(CH3)2)* + 2 CH3NCH2(g) + 3/2 H2(g)", "steps": [{"step": "Hf(N(CH3)2)4(g) → Hf(N(CH3)2)4*", "rev-vdW-DF2": [-2.79, 0.0, 3.6, 3.6, 3.6], "r²SCAN+rVV10": [-3.09, 0.0, 3.6, 3.6, 3.6], "optB88-vdW": [-2.88, 0.0, 3.6, 3.6, 3.6], "RPBE": [0.2, 0.2, -10.2, -9.6, -9.1]}, {"step": "Hf(N(CH3)2)4* → Hf(N(CH3)2)3* + N(CH3)2*", "rev-vdW-DF2": [-0.46, 8.5, 9.3, 9.9], "r²SCAN+rVV10": [-0.4, 8.0, 8.9, 9.5], "optB88-vdW": [-0.47, 8.5, 9.3, 9.8], "RPBE": [-1.03, 0.25, 10.5, 11.0, 11.3], "bonds_at_the_saddle": "Hf–N 3.17 Å", "log10_prefactor": 13.1}, {"step": "Hf(N(CH3)2)3* → Hf(N(CH3)2)2* + N(CH3)2*", "rev-vdW-DF2": [0.84, 1.38, -0.5, 2.0, 3.8], "r²SCAN+rVV10": [0.99, 1.57, -2.6, 0.3, 2.4], "optB88-vdW": [0.89, 1.34, -0.1, 2.4, 4.1], "RPBE": [0.78, 1.11, 2.3, 4.4, 5.8], "bonds_at_the_saddle": "Hf–N 3.79 Å", "log10_prefactor": 14.1}, {"step": "Hf(N(CH3)2)2* → Hf(CH3NCH2)(N(CH3)2)* + H*", "rev-vdW-DF2": [0.06, 0.65, 7.2, 8.2, 8.9], "r²SCAN+rVV10": [0.03, 0.69, 6.7, 7.8, 8.5], "optB88-vdW": [0.06, 0.69, 6.8, 7.8, 8.6], "RPBE": [0.14, 0.75, 6.1, 7.3, 8.1], "bonds_at_the_saddle": "C–H 1.56 Å", "log10_prefactor": 13.9}, {"step": "N(CH3)2* → CH3NCH2* + H*", "times": "2", "rev-vdW-DF2": [0.18, 0.87, 4.3, 5.6, 6.6], "r²SCAN+rVV10": [0.19, 0.95, 3.5, 5.0, 6.0], "optB88-vdW": [0.33, 0.95, 3.4, 4.9, 6.0], "RPBE": [0.66, 1.19, 0.9, 2.8, 4.2], "bonds_at_the_saddle": "C–H 1.74 Å", "log10_prefactor": 13.3}, {"step": "CH3NCH2* → CH3NCH2(g)", "times": "2", "rev-vdW-DF2": [1.7, 1.7, 0.5, 3.5, 5.6], "r²SCAN+rVV10": [1.79, 1.79, -0.5, 2.7, 4.9], "optB88-vdW": [1.64, 1.64, 1.0, 4.0, 6.0], "RPBE": [0.64, 0.64, 11.8, 12.8, 13.1], "log10_prefactor": 18.4}, {"step": "2 H* → H2*", "times": "3/2", "rev-vdW-DF2": [0.09, 0.67, 6.5, 7.7, 8.6], "r²SCAN+rVV10": [0.1, 0.71, 6.1, 7.4, 8.3], "optB88-vdW": [0.05, 0.66, 6.6, 7.8, 8.6], "RPBE": [-0.03, 0.62, 7.1, 8.2, 9.0], "bonds_at_the_saddle": "H–H 1.29 Å", "log10_prefactor": 13.6}, {"step": "H2* → H2(g)", "times": "3/2", "rev-vdW-DF2": [0.38, 0.38, 11.0, 11.6, 11.9], "r²SCAN+rVV10": [10.4, 11.1, 11.5], "optB88-vdW": [0.37, 0.37, 11.2, 11.7, 12.1], "RPBE": [0.18, 0.18, 13.0, 13.1, 13.1], "log10_prefactor": 14.9}]}, {"dose": "SiH3N(CH3)2", "sum": "Hf(CH3NCH2)(N(CH3)2)* + 2 SiH3N(CH3)2(g) → HfSi2(s) + 4 CH3NCH2(g) + 9/2 H2(g)", "steps": [{"step": "Hf(CH3NCH2)(N(CH3)2)* → Hf(N(CH3)2)* + CH3NCH2*", "rev-vdW-DF2": [1.18, 1.65, -3.5, -0.4, 1.8], "r²SCAN+rVV10": [1.4, 1.91, -6.2, -2.7, -0.2], "optB88-vdW": [1.33, 1.68, -3.8, -0.6, 1.6], "RPBE": [1.46, 1.46, -3.0, -0.3, 1.7], "bonds_at_the_saddle": "Hf–N 3.72 Å", "log10_prefactor": 14.1}, {"step": "SiH3N(CH3)2(g) → SiH3N(CH3)2*", "times": "2", "rev-vdW-DF2": [-1.79, 0.0, 5.0, 4.9, 4.9], "r²SCAN+rVV10": [-1.91, 0.0, 5.0, 4.9, 4.9], "optB88-vdW": [-1.76, 0.0, 5.0, 4.9, 4.9], "RPBE": [-0.61, 0.0, 5.0, 4.1, 3.5]}, {"step": "SiH3N(CH3)2* → SiH2N(CH3)2* + H*", "times": "2", "rev-vdW-DF2": [-0.23, 0.1, 12.8, 12.9, 12.9], "r²SCAN+rVV10": [-0.25, 0.13, 12.4, 12.6, 12.7], "optB88-vdW": [-0.17, 0.12, 12.6, 12.7, 12.8], "RPBE": [-0.15, 0.12, 12.6, 12.7, 12.8], "bonds_at_the_saddle": "Si–H 2.04 Å", "log10_prefactor": 13.8}, {"step": "SiH2N(CH3)2* → SiHN(CH3)2* + H*", "times": "2", "rev-vdW-DF2": [0.05, 0.29, 10.9, 11.3, 11.6], "r²SCAN+rVV10": [0.11, 0.35, 10.2, 10.8, 11.2], "optB88-vdW": [0.06, 0.32, 10.5, 11.0, 11.4], "RPBE": [0.08, 0.3, 10.7, 11.2, 11.5], "bonds_at_the_saddle": "Si–H 2.07 Å", "log10_prefactor": 13.8}, {"step": "SiHN(CH3)2* → SiN(CH3)2* + H*", "times": "2", "rev-vdW-DF2": [0.22, 0.56, 7.8, 8.8, 9.5], "r²SCAN+rVV10": [0.31, 0.68, 6.6, 7.8, 8.6], "optB88-vdW": [0.26, 0.61, 7.4, 8.4, 9.1], "RPBE": [0.33, 0.66, 6.9, 8.0, 8.8], "bonds_at_the_saddle": "Si–H 2.10 Å", "log10_prefactor": 13.7}, {"step": "SiN(CH3)2* → N(CH3)2* + Si*", "times": "2", "rev-vdW-DF2": [0.33, 0.82, 5.3, 6.7, 7.8], "r²SCAN+rVV10": [0.32, 0.93, 4.1, 5.8, 7.0], "optB88-vdW": [0.34, 0.83, 5.1, 6.6, 7.7], "RPBE": [0.1, 0.76, 5.9, 7.2, 8.2], "bonds_at_the_saddle": "N–Si 2.78 Å", "log10_prefactor": 13.9}, {"step": "Hf(N(CH3)2)* → Hf(CH3NCH2)* + H*", "rev-vdW-DF2": [0.21, 0.85, 6.1, 7.5, 8.5], "r²SCAN+rVV10": [0.22, 0.9, 5.6, 7.1, 8.1], "optB88-vdW": [0.23, 0.85, 6.2, 7.6, 8.5], "RPBE": [0.03, 0.59, 8.9, 9.8, 10.5], "bonds_at_the_saddle": "C–H 1.64 Å", "log10_prefactor": 15.0}, {"step": "Hf(CH3NCH2)* → Hf* + CH3NCH2*", "rev-vdW-DF2": [1.04, 1.27, -1.5, 0.9, 2.5], "r²SCAN+rVV10": [1.3, 1.51, -4.0, -1.3, 0.7], "optB88-vdW": [1.11, 1.31, -2.0, 0.5, 2.2], "RPBE": [1.51, 1.75, -6.6, -3.4, -1.1], "bonds_at_the_saddle": "Hf–N 3.95 Å", "log10_prefactor": 12.0}, {"step": "N(CH3)2* → CH3NCH2* + H*", "times": "2", "values": "as above"}, {"step": "CH3NCH2* → CH3NCH2(g)", "times": "4", "values": "as above"}, {"step": "2 H* → H2*", "times": "9/2", "values": "as above"}, {"step": "H2* → H2(g)", "times": "9/2", "values": "as above"}, {"step": "Hf* → Hf(s)", "reaction_energy_eV": {"rev-vdW-DF2": -1.46, "r²SCAN+rVV10": -1.71, "optB88-vdW": -1.49, "RPBE": -1.51}}, {"step": "1/2 Hf(s) + Si* → 1/2 HfSi2(s)", "times": "2", "reaction_energy_eV": {"rev-vdW-DF2": -0.97, "r²SCAN+rVV10": -1.07, "optB88-vdW": -0.96, "RPBE": -0.96}}]}]}, "competing_reactions": {"fastest_steps_of_each_reactant_and_ligand": {"Hf(N(CH3)2)4*": [{"step": "Hf(N(CH3)2)4* → Hf(N(CH3)2)3* + N(CH3)2*", "values": "as above"}, {"step": "Hf(N(CH3)2)4* → Hf(CH3NCH2)(N(CH3)2)3* + H*", "rev-vdW-DF2": [-0.2, 0.86, 5.5, 6.8, 7.8], "r²SCAN+rVV10": [-0.17, 0.94, 4.6, 6.1, 7.1], "optB88-vdW": [-0.14, 0.92, 4.9, 6.3, 7.3], "RPBE": [-0.02, 0.94, 4.7, 6.1, 7.2], "bonds_at_the_saddle": "C–H 1.65 Å", "log10_prefactor": 14.4}, {"step": "Hf(N(CH3)2)4* + H* → Hf(N(CH3)2)3* + HN(CH3)2*", "note": "Its top is the highest of several saddles.", "rev-vdW-DF2": [-0.87, 1.03, 2.1, 4.0, 5.4], "r²SCAN+rVV10": [-0.91, 1.09, 1.5, 3.6, 5.0], "optB88-vdW": [-0.85, 1.07, 1.7, 3.7, 5.1], "RPBE": [-1.49, 0.96, 2.8, 4.6, 5.9], "bonds_at_the_saddle": "Hf–N 2.37 Å, N–H 1.42 Å", "log10_prefactor": 13.1}, {"step": "Hf(N(CH3)2)4* → Hf(N(CH3)2)4(g)", "rev-vdW-DF2": [2.79, 2.79, -5.1, -0.1, 3.4], "r²SCAN+rVV10": [3.09, 3.09, -8.2, -2.7, 1.2], "optB88-vdW": [2.88, 2.88, -6.0, -0.8, 2.8], "RPBE": [-0.2, 0.0, 13.0, 13.1, 13.1], "log10_prefactor": 24.5}], "SiH3N(CH3)2*": [{"step": "SiH3N(CH3)2* → SiH2N(CH3)2* + H*", "values": "as above"}, {"step": "SiH3N(CH3)2* → N(CH3)2* + SiH3*", "rev-vdW-DF2": [0.16, 7.3, 8.3, 9.0], "r²SCAN+rVV10": [0.2, 0.63, 6.7, 7.8, 8.6], "optB88-vdW": [0.16, 0.63, 6.7, 7.8, 8.5], "RPBE": [-0.01, 0.65, 6.5, 7.6, 8.4], "bonds_at_the_saddle": "N–Si 2.40 Å", "log10_prefactor": 13.3}, {"step": "SiH3N(CH3)2* → SiH3N(CH3)2(g)", "rev-vdW-DF2": [1.79, 1.79, 0.3, 3.4, 5.7], "r²SCAN+rVV10": [1.91, 1.91, -0.9, 2.5, 4.8], "optB88-vdW": [1.76, 1.76, 0.6, 3.7, 5.9], "RPBE": [0.61, 0.61, 12.9, 13.1, 13.1], "log10_prefactor": 19.2}], "N(CH3)2*": [{"step": "N(CH3)2* → CH3NCH2* + H*", "values": "as above"}]}, "the_precursor_alone": {"about": "One dose and purge of the precursor on the clean face at 400 °C, in rev-vdW-DF2's simulation.", "gases_given_off_less_taken_up_per_nm2": {"H2(g)": 16, "CH3NCH2(g)": 8.3, "Hf(N(CH3)2)4(g)": -3.2, "HCN(g)": 2.5, "HN(CH3)2(g)": 0.074, "C2H2(g)": 0.025}, "left_on_each_nm2": {"C2*": 3.3, "N*": 2.1}, "one_of_its_routes": "2 HfSi(s) + Hf(N(CH3)2)4(g) → Hf3Si2(s) + 4 CH3NCH2(g) + 2 H2(g)", "steps": [{"step": "Hf(N(CH3)2)4(g) → Hf(N(CH3)2)4*", "values": "as above"}, {"step": "Hf(N(CH3)2)4* → Hf(N(CH3)2)3* + N(CH3)2*", "values": "as above"}, {"step": "Hf(N(CH3)2)3* → Hf(N(CH3)2)2* + N(CH3)2*", "values": "as above"}, {"step": "Hf(N(CH3)2)2* → Hf(CH3NCH2)(N(CH3)2)* + H*", "values": "as above"}, {"step": "Hf(CH3NCH2)(N(CH3)2)* → Hf(N(CH3)2)* + CH3NCH2*", "values": "as above"}, {"step": "Hf(N(CH3)2)* → Hf(CH3NCH2)* + H*", "values": "as above"}, {"step": "Hf(CH3NCH2)* → Hf* + CH3NCH2*", "values": "as above"}, {"step": "N(CH3)2* → CH3NCH2* + H*", "times": "2", "values": "as above"}, {"step": "CH3NCH2* → CH3NCH2(g)", "times": "4", "values": "as above"}, {"step": "2 H* → H2*", "times": "2", "values": "as above"}, {"step": "H2* → H2(g)", "times": "2", "values": "as above"}, {"step": "Hf* → Hf(s)", "values": "as above"}, {"step": "3 HfSi(s) → Hf3Si2(s) + Si*", "times": "2/3", "reaction_energy_eV": {"rev-vdW-DF2": 1.0, "r²SCAN+rVV10": 1.15, "optB88-vdW": 0.97, "RPBE": 1.0}}, {"step": "1/2 Hf(s) + Si* → 1/2 HfSi2(s)", "times": "2", "values": "as above"}, {"step": "3/4 HfSi2(s) → 1/4 Hf3Si2(s) + Si*", "times": "4/3", "reaction_energy_eV": {"rev-vdW-DF2": 0.41, "r²SCAN+rVV10": 0.43, "optB88-vdW": 0.4, "RPBE": 0.39}}]}, "by_thermodynamics": {"about": "Each reactant's most favourable overall reaction by itself or with the film, whatever its rate, among the calculated solids and this network's gases, by rev-vdW-DF2's free energy at 300 °C.", "Hf(N(CH3)2)4": {"reaction": "22 HfSi(s) + Hf(N(CH3)2)4(g) → 11 HfSi2(s) + 8 HfC(s) + 4 HfN(s) + 12 H2(g)", "electronic energy, and free energy at 200, 300 and 400 °C with each gas at 1 bar, in eV": {"rev-vdW-DF2": [-8.68, -17.32, -18.51, -19.75], "r²SCAN+rVV10": [-7.65, -16.3, -17.49, -18.73], "optB88-vdW": [-9.53, -18.18, -19.36, -20.61], "RPBE": [-3.01, -11.66, -12.85, -14.09]}, "agreement": "The functionals agree on the sign at 300 °C, where they differ by up to 6.51 eV, or 38% of its mean size."}, "SiH3N(CH3)2": {"reaction": "7 HfSi(s) + SiH3N(CH3)2(g) → 4 HfSi2(s) + 2 HfC(s) + HfN(s) + 9/2 H2(g)", "electronic energy, and free energy at 200, 300 and 400 °C with each gas at 1 bar, in eV": {"rev-vdW-DF2": [-2.28, -4.82, -5.18, -5.56], "r²SCAN+rVV10": [-1.86, -4.4, -4.76, -5.14], "optB88-vdW": [-2.41, -4.95, -5.31, -5.69], "RPBE": [-0.63, -3.18, -3.54, -3.92]}, "agreement": "The functionals agree on the sign at 300 °C, where they differ by up to 1.77 eV, or 38% of its mean size."}}, "decomposition_in_the_gas": {"method": "Single points in Gaussian bases in our DFT code, on PBE0-D3(BJ) structures, for the single steps that a search with the learned potential OrbMol-v2 found likeliest. Saddles have transition-state theory's rates, and bonds that break without one a ceiling, from rejoining at every collision. The rates are for 10 Pa of the vapour in 100 Pa of N2, and are forward ones alone, so less is lost where the products rejoin. Surfaces, chains and routes of several steps aren't counted, and can be far faster. Against 5 measured rates of silanes' and aluminium alkyls' eliminations at high pressure, the rates were off by a mean factor of 18.1 in ωB97M-V, 19.8 in PBE0-D3(BJ) and 86.0 in r²SCAN-D4. As free-energy barriers, in ωB97M-V, 8 differences between them of over 0.2 eV (0.68 on average) were 29% off, and 100% had the right sign. So ωB97M-V missed our pass mark (tenfold, with differences under 50% off and 85% right in sign). No transition metal's rate was checked, nor the slowing at low pressure. These rates aren't in the simulation.", "Hf(N(CH3)2)4": {"fastest_at_400_°C": "Hf(N(CH3)2)4 → HfH(N(CH3)2)3 + CH3NCH2", "log10 of the calculated channels' forward rate per second at 200, 300 and 400 °C": {"ωB97M-V": [-6.4, -2.9, -0.3], "PBE0-D3(BJ)": [-7.8, -3.7, -0.5], "r²SCAN-D4": [-6.8, -3.3, -0.6], "ωB97M(2)": [-6.7, -3.2, -0.6]}}, "SiH3N(CH3)2": {"fastest_at_400_°C": "SiH3N(CH3)2 → SiHN(CH3)2 + H2", "log10 of the calculated channels' forward rate per second at 200, 300 and 400 °C": {"ωB97M-V": [-14.8, -9.8, -6.3], "PBE0-D3(BJ)": [-13.4, -8.7, -5.3], "r²SCAN-D4": [-12.9, -8.3, -4.9], "ωB97M(2)": [-15.8, -10.6, -7.0], "CCSD(T)": [-15.0, -10.0, -6.5]}}}}, "simulated_growth": {"about": "Simulated every 25 °C. Growth is the metal's atoms a nm² in the last cycle, and counts from 0.15. It's unlimited, as in chemical vapour deposition, if it's over 30 or if a dose of the precursor by itself still deposits over a quarter as much after 200 to 1,900 s of it, on the shared steps, which lack any traps or routes that this cycle's add. That deposit may then still be changing, by tenfold or more. What one reactant deposits otherwise is named at about that share, and etching is a net loss of the metal. Such rates assume an endless supply of gas. Self-limited growth needn't be saturated, since the cycle may clear the residues that stop a reactant by itself. A window is where growth is self-limited, the metal's share of the deposit is within 9 at.% of the film's, the precursor doesn't go on depositing with its residues, and no foreign solid is named. One is named only if it's favoured at the end of every dose (in unlimited growth, of the precursor's), among the elements and the incomplete set of compounds, nearly all binary, that were calculated. The face also has to hold over one atom a nm² of each of its foreign elements, even if only in whole ligands, so a solid may be favoured within a window too. Of several, the one that gains most for each of its atoms is named, though another may be more stable. Wherever growth passed those tests as self-limited, up to five cycles were also run with the precursor's dose 100 times as long, and likewise with that of any co-reactant with Al or Zn. The precursor's part of a deposit is its metal, and that co-reactant's is all the rest. Unless that part was then under 4.5 atoms a nm², or under 7.5 times the usual growth, whole runs followed with the dose 10 and 100 times as long, and one that swings gives its mean. A rise from one length to the next is steep if each usual dose's length adds over 0.15 atoms a nm², and over a quarter of the usual growth. Growth doesn't count as self-limited where that part passes 45 atoms a nm² (80 for the precursor on a metal, with a co-reactant of Si or B, or with one of Al or Zn where the precursor alone deposits under 0.15) with or after a steep rise, even if it then levels off. Where the hundredfold dose gave under 45, but over 13.5 and over 22.5 times the usual growth, a dose 1,000 times as long was run too, which counts only if its own rise is steep. All those runs start from the clean face, which a longer dose can poison sooner, so a rise can be missed. The amounts are given up to 400 °C, and not for the further runs. All four functionals put every checked deposition from a halide, a carbonyl or RuO4 too far uphill, by about half of its enthalpy's mean size, so a lack of growth, or etching, may be false even where they agree.", "doubt": "Any metal from the precursor by itself grows at this compound face's rates, though it would soon cover the face, so such growth may be false. The precursor's carbon has no sink in the model's main runs, so any that stays shuts the face, and limits the growth by assumption. A lack of deposition by the precursor alone, or a window's upper end, is therefore no sign that it's stable. In the other limit, if its carbon can also become graphite with no barrier, which may be too easy, the precursor alone first goes on depositing at 250 °C in rev-vdW-DF2. Only bare C atoms and chains become graphite, so any other fragments can jam the face, and delay that by over 100 K.", "rev-vdW-DF2": {"outcomes": {"50 to 75 °C": "no growth of HfSi, with solid C favoured", "100 to 125 °C": "no growth of HfSi, with solid Si3N4 favoured", "150 °C": "no growth of HfSi, with solid SiC favoured", "175 to 225 °C": "no growth of HfSi, with solid C favoured", "250 °C": "unlimited growth, off the film's composition, with solid C favoured; the precursor by itself deposits more if its residues can form HfC", "275 °C": "no growth of HfSi, with solid C favoured; the precursor by itself deposits more if its residues can form HfC", "300 to 325 °C": "no growth of HfSi, with solid C favoured", "350 °C": "no growth of HfSi, with solid C favoured; the precursor by itself deposits more if its residues can form HfC", "375 to 650 °C": "no growth of HfSi, with solid C favoured"}, "°C": [100, 150, 200, 250, 300, 350, 400], "Hf in a cycle": [0, 0, 0.011, 0.22, 0.067, 0.024, 0.011], "Si in a cycle": [0, 0, 0.022, 0.13, 0.048, 0.021], "Hf from the precursor alone, with no sink for its carbon": [0, 0, 0, 0.14, 0.027, 0.02, 0.011], "the same if its residues can form solids": [0, 0, 0, 0.2, 0.12, 0.23, 0.027], "Hf from the precursor alone, if its residues can form solids, and its carbon graphite, with no barrier": [0, 0, 0, 0.21, 3.3, 24, 200], "still_changing_in_the_last_cycle": "250 to 325 °C", "earlier_cycles_that_did_grow_where_the_last_doesn't,_if_ten_or_more": {"275 °C": 73}, "C left in broken ligands by its first dose": [1.4, 1.1, 3.7, 4.4, 6.0, 6.6, 6.6], "at_225_°C_where_the_cycles_give_no_growth": {"left_on_each_nm2": {"Si*": 15, "C2*": 1.8, "Hf(CH3NCH2)(N(CH3)2)*": 1.4, "N*": 0.21}, "most_limiting_step": "Hf(CH3NCH2)(N(CH3)2)* → Hf(N(CH3)2)* + CH3NCH2*, in the dose and purge of SiH3N(CH3)2. Its barrier on the bare face is 1.65 eV. Made ten times faster both ways, it raises the growth a few cycles later from 0.081 to 0.38, the most of 20 tried that pile up no residue. Over the last 20 of 200 more cycles the mean growth is 0.3 with that haste, and 0.075 without."}}, "r²SCAN+rVV10": {"outcomes": {"50 to 75 °C": "no growth of HfSi, with solid SiC favoured", "100 °C": "no growth of HfSi, with solid Si3N4 favoured", "125 to 150 °C": "no growth of HfSi, with solid SiC favoured", "175 to 200 °C": "no growth of HfSi, with solid Si3N4 favoured", "225 to 250 °C": "no growth of HfSi, with solid SiC favoured", "275 to 650 °C": "no growth of HfSi, with solid C favoured"}, "°C": [100, 150, 200, 250, 300, 350, 400], "Hf in a cycle": [0, 0, 0, 0, 0.063, 0.059, 0.025], "Si in a cycle": [0, 0, 0, 0, 0.13, 0.12, 0.05], "Hf from the precursor alone, with no sink for its carbon": [0, 0, 0, 0, 0.03, 0.022, 0.021], "the same if its residues can form solids": [0, 0, 0, 0, 0.03, 0.1, 0.044], "Hf from the precursor alone, if its residues can form solids, and its carbon graphite, with no barrier": [0, 0, 0, 0, 0.031, 0.53, 4.4], "still_changing_in_the_last_cycle": "325 to 375 °C", "earlier_cycles_that_did_grow_where_the_last_doesn't,_if_ten_or_more": {"325 °C": 13}, "C left in broken ligands by its first dose": [0.93, 0.89, 0.3, 2.3, 4.3, 4.9, 6.3], "at_400_°C_where_the_cycles_give_no_growth": {"left_on_each_nm2": {"Si*": 15, "C2*": 4.1}, "most_limiting_step": "Hf(N(CH3)2)4* → Hf(N(CH3)2)3* + N(CH3)2*, in the dose and purge of Hf(N(CH3)2)4. Its barrier on the bare face is 0.48 eV. Made ten times faster both ways, it raises the growth a few cycles later from 0.024 to 0.22, the most of 26 tried that pile up no residue. Over the last 20 of 200 more cycles the mean growth is 0.24 with that haste, and 0.019 without."}}, "optB88-vdW": {"outcomes": {"50 °C": "no growth of HfSi, with solid C favoured", "75 °C": "no growth of HfSi, with solid SiC favoured", "100 to 125 °C": "no growth of HfSi, with solid Si3N4 favoured", "150 to 200 °C": "no growth of HfSi, with solid SiC favoured", "225 °C": "no growth of HfSi, with solid C favoured", "250 °C": "unlimited growth, off the film's composition, with solid C favoured", "275 °C": "unlimited growth, off the film's composition, with solid C favoured; the precursor by itself deposits more if its residues can form HfC", "300 to 325 °C": "growth, off the film's composition, with solid C favoured; the deposit rises steeply with a longer dose of Hf(N(CH3)2)4, to several layers; the precursor by itself deposits more if its residues can form HfC", "350 to 650 °C": "unlimited growth, off the film's composition, with solid C favoured; the precursor by itself deposits more if its residues can form HfC"}, "°C": [100, 150, 200, 250, 300, 350, 400], "Hf in a cycle": [0, 0, 0, 0.17, 0.93, 0.67], "Si in a cycle": [0, 0, 0.0076, 0.33, 1.9, 1.3, 0.88], "Hf from the precursor alone, with no sink for its carbon": [0, 0, 0, 0.069, 0.2, 0.25, 0.29], "the same if its residues can form solids": [0, 0, 0, 0.082, 0.98, 0.87, 3.2], "Hf from the precursor alone, if its residues can form solids, and its carbon graphite, with no barrier": [0, 0, 0, 0.077, 0.79, 12, 100], "atoms a nm² in a cycle with longer doses of Hf(N(CH3)2)4": {"300 °C": {"times as long": [1, 10, 100], "Hf": [0.93, 4.6, 50], "Si": [1.9, 3.1, 0]}, "325 °C": {"times as long": [1, 10, 100], "Hf": [0.85, 8.1, 100], "Si": [1.7, 16, 0.2]}}, "C left in broken ligands by its first dose": [0.33, 0.28, 3.1, 4.3, 5.6, 6.5, 6.6], "at_225_°C_where_the_cycles_give_no_growth": {"left_on_each_nm2": {"Si*": 14, "C2*": 1.9, "Hf(CH3NCH2)(N(CH3)2)*": 1.4}, "most_limiting_step": "Hf(CH3NCH2)(N(CH3)2)* → Hf(N(CH3)2)* + CH3NCH2*, in the dose and purge of SiH3N(CH3)2. Its barrier on the bare face is 1.68 eV. Made ten times faster both ways, it raises the growth a few cycles later from 0.029 to 0.11, the most of 21 tried that pile up no residue. Over the last 20 of 200 more cycles the mean growth is 0.1 with that haste, and 0.027 without."}}, "RPBE": {"outcomes": {"50 °C": "no growth of HfSi, with solid SiC favoured", "75 to 650 °C": "no growth of HfSi"}, "°C": [100, 150, 200, 250, 300, 350, 400], "Hf in a cycle": [0, 0, 0, 0, 0, 0, 0], "Si in a cycle": [0, 0, 0, 0, 0, 0, 0], "Hf from the precursor alone, with no sink for its carbon": [0, 0, 0, 0, 0, 0, 0], "Hf from the precursor alone, if its residues can form solids, and its carbon graphite, with no barrier": [0, 0, 0, 0, 0, 0, 0], "C left in broken ligands by its first dose": [0, 0, 0, 0, 0, 0, 0], "at_400_°C_where_the_cycles_give_no_growth": {"left_on_each_nm2": {"Si*": 15}}}, "rev-vdW-DF2, if every adsorbate crowds every other": {"50 to 250 °C": "no growth of HfSi", "275 °C": "no growth of HfSi; the precursor by itself deposits more if its residues can form Hf3N4", "300 to 325 °C": "no growth of HfSi, with solid Si3N4 favoured; the precursor by itself deposits more if its residues can form Hf3N4", "350 to 450 °C": "no growth of HfSi, with solid Si3N4 favoured; the precursor by itself deposits more if its residues can form HfC", "475 to 500 °C": "no growth of HfSi; the precursor by itself deposits more if its residues can form HfC", "525 to 625 °C": "no growth of HfSi", "650 °C": "no growth of HfSi; the precursor by itself deposits more if its residues can form HfC"}}, "one_simulated_cycle": {"about": "Cycle 100 of rev-vdW-DF2's simulation at 250 °C, on each nm². Only the largest amounts are given.", "doses": [{"dose": "Hf(N(CH3)2)4", "gases_given_off_less_taken_up": {"CH3NCH2(g)": 0.6, "H2(g)": 0.41, "Hf(N(CH3)2)4(g)": -0.23, "HCN(g)": 0.011}, "left_after_its_purge": {"Si*": 14, "C2*": 3.2, "Hf(CH3NCH2)(N(CH3)2)*": 0.68, "N*": 0.43}, "change_in_solids": {"HfSi2(s)": 0.039, "HfSi(s)": 0.034}}, {"dose": "SiH3N(CH3)2", "gases_given_off_less_taken_up": {"H2(g)": 0.96, "CH3NCH2(g)": 0.69, "HCN(g)": 0.022, "HN(CH3)2(g)": 0.0095, "Hf(N(CH3)2)4(g)": 0.0088}, "left_after_its_purge": {"Si*": 15, "C2*": 3.2, "Hf(CH3NCH2)(N(CH3)2)*": 0.53, "N*": 0.42}, "change_in_solids": {"HfSi2(s)": 0.18, "HfSi(s)": -0.033}}], "atoms_still_piling_up_in_each_cycle": {"C": 0.0089}}, "simulated_window_up_to_400_°C": {"rev-vdW-DF2": "none", "r²SCAN+rVV10": "none", "optB88-vdW": "none", "RPBE": "none", "agreement": "No functional has one.", "rev-vdW-DF2, if every adsorbate crowds every other": "none"}}